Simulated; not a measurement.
{"formula": "Rb2PdF5", "space_group": "P4/mmm", "property": "band gap", "method": {"name": "HSE06, without phonons or spin–orbit coupling", "program": "dft", "known_error": "In our one test on a magnet of a 4d or 5d metal HSE06's gap was about 2 eV wider than the measured one, and in 44 magnetic insulators of 3d metals it missed by 0.7 eV on average."}, "notes": ["Whether the gap is direct is judged in the zone of the magnetic cell, which is twice as large as the crystal's primitive cell and folds its bands.", "Excitations within a partly filled d shell can absorb light far below this gap.", "The remaining notes are on the crystal's structure and ground state.", "r²SCAN can choose the wrong magnetic order, or give one to a crystal that really has none."], "structure": {"cell": {"a": 6.042, "c": 4.233}, "sites": [["Rb", "2e", 0, 0.5, 0.5], ["Pd", "1a", 0, 0, 0], ["F", "1b", 0, 0, 0.5], ["F", "4j", 0.2294, 0.2294, 0]], "relaxed_in": "r²SCAN", "starting_structure": "a calculated one from the Alexandria database"}, "values": {"band_gap_eV": 2.97, "gap_type": "indirect, but nearly direct", "least_direct_gap_eV": 2.99, "sizes_of_the_largest_moments_within_atomic_spheres_μB": {"Pd": 0.56}}, "ground_state": {"method": "r²SCAN", "program": "dft", "energy_above_hull_meV_per_atom": 2, "band_gap_eV": 1.17, "magnetic_order": "antiferromagnetic"}, "run_times": {"this_property": ["HSE06 single point with band energies (16 atoms, 3×3×3 k-mesh, bands at 6 k-points, spin-polarised): 46 s on 16 vCPUs (Intel Xeon)."]}}